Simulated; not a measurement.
{"formula": "C8H18Cu3N12O6S2", "space_group": "P-1", "property": "electric field gradients and quadrupole couplings", "method": {"name": "r²SCAN+rVV10", "program": "dft", "known_error": "In our tests on 74 crystals, none a known magnet or with a U, 83 quadrupole couplings lay typically 10% from the measured ones, but small ones can be far off, and in four salts with nearly degenerate d orbitals Fe's Mössbauer splittings were mostly 1.6 to 3 times too large."}, "notes": ["The gradients are for atoms at rest. Vzz is the tensor's principal value of largest size. A coupling is the size of eQVzz/h, for the isotope's tabulated quadrupole moment Q (Stone, IAEA, INDC(NDS)-0833, 2021). A site's number counts its element's sites in the structure's order.", "The gradients are those of the magnetic state, whose order, uneven filling of the orbitals or slight distortion can give a site a gradient or an asymmetry that the structure's symmetry forbids. Where it makes a site's atoms differ, the largest is given. An NQR line leaves out the hyperfine field of that order, which would split it.", "Our tests had no ²H, and no ¹⁴N in a molecule. Where water or a CH₃, NH₃ or NH₄ group turns, a measured coupling is an average, and can be far smaller.", "The remaining notes are on the crystal's structure and ground state.", "r²SCAN makes azides too stable beside N₂. So an azide can seem stable though the real one would release energy by giving off N₂.", "Without a U, the gap in r²SCAN+rVV10 of a compound with moments on an open d shell can be several times too narrow.", "r²SCAN+rVV10 can choose the wrong magnetic order, or give one to a crystal that really has none."], "caution": "Some of these results are doubtful; see the notes after them.", "values": {"sites": {"Cu1": {"Vzz_1e21_V_per_m2": -11.4, "asymmetry": 0.24, "Vzz_axis": "at 85° to its shortest bond (to O)", "isotope": "63Cu", "quadrupole_coupling_size_MHz": 60.6, "highest_NQR_line_MHz": 30.6}, "Cu2": {"Vzz_1e21_V_per_m2": -11.4, "asymmetry": 0.43, "Vzz_axis": "at 87° to its shortest bond (to O)", "isotope": "63Cu", "quadrupole_coupling_size_MHz": 60.8, "highest_NQR_line_MHz": 31.3}, "C1": {"Vzz_1e21_V_per_m2": 2.33, "asymmetry": 0.08}, "C2": {"Vzz_1e21_V_per_m2": 3.98, "asymmetry": 0.57}, "C3": {"Vzz_1e21_V_per_m2": 0.96, "asymmetry": 0.44}, "C4": {"Vzz_1e21_V_per_m2": 2.21, "asymmetry": 0.18}, "O1": {"Vzz_1e21_V_per_m2": 10.4, "asymmetry": 0.91, "isotope": "17O", "quadrupole_coupling_size_MHz": 6.46, "highest_NQR_line_MHz": 1.73}, "O2": {"Vzz_1e21_V_per_m2": 16.8, "asymmetry": 0.24, "isotope": "17O", "quadrupole_coupling_size_MHz": 10.4, "highest_NQR_line_MHz": 3.08}, "O3": {"Vzz_1e21_V_per_m2": -10.8, "asymmetry": 0.94, "isotope": "17O", "quadrupole_coupling_size_MHz": 6.69, "highest_NQR_line_MHz": 1.79}, "N1": {"Vzz_1e21_V_per_m2": 7.3, "asymmetry": 0.41, "isotope": "14N", "quadrupole_coupling_size_MHz": 3.61, "highest_NQR_line_MHz": 3.07}, "N2": {"Vzz_1e21_V_per_m2": -2.56, "asymmetry": 1.0, "isotope": "14N", "quadrupole_coupling_size_MHz": 1.27, "highest_NQR_line_MHz": 1.27}, "N3": {"Vzz_1e21_V_per_m2": -0.56, "asymmetry": 0.05, "isotope": "14N", "quadrupole_coupling_size_MHz": 0.276, "highest_NQR_line_MHz": 0.21}, "N4": {"Vzz_1e21_V_per_m2": -0.83, "asymmetry": 0.38, "isotope": "14N", "quadrupole_coupling_size_MHz": 0.408, "highest_NQR_line_MHz": 0.345}, "N5": {"Vzz_1e21_V_per_m2": 7.42, "asymmetry": 0.36, "isotope": "14N", "quadrupole_coupling_size_MHz": 3.67, "highest_NQR_line_MHz": 3.08}, "N6": {"Vzz_1e21_V_per_m2": 2.17, "asymmetry": 0.69, "isotope": "14N", "quadrupole_coupling_size_MHz": 1.07, "highest_NQR_line_MHz": 0.99}, "H1": {"Vzz_1e21_V_per_m2": 2.78, "asymmetry": 0.03, "isotope": "2H", "quadrupole_coupling_size_MHz": 0.192, "highest_NQR_line_MHz": 0.146}, "H2": {"Vzz_1e21_V_per_m2": 2.71, "asymmetry": 0.03, "isotope": "2H", "quadrupole_coupling_size_MHz": 0.188, "highest_NQR_line_MHz": 0.142}, "H3": {"Vzz_1e21_V_per_m2": 2.73, "asymmetry": 0.03, "isotope": "2H", "quadrupole_coupling_size_MHz": 0.188, "highest_NQR_line_MHz": 0.143}, "H4": {"Vzz_1e21_V_per_m2": 2.84, "asymmetry": 0.02, "isotope": "2H", "quadrupole_coupling_size_MHz": 0.196, "highest_NQR_line_MHz": 0.148}, "H5": {"Vzz_1e21_V_per_m2": 2.63, "asymmetry": 0.03, "isotope": "2H", "quadrupole_coupling_size_MHz": 0.182, "highest_NQR_line_MHz": 0.137}, "H6": {"Vzz_1e21_V_per_m2": 2.74, "asymmetry": 0.03, "isotope": "2H", "quadrupole_coupling_size_MHz": 0.189, "highest_NQR_line_MHz": 0.143}, "H7": {"Vzz_1e21_V_per_m2": 2.78, "asymmetry": 0.02, "isotope": "2H", "quadrupole_coupling_size_MHz": 0.192, "highest_NQR_line_MHz": 0.145}, "H8": {"Vzz_1e21_V_per_m2": 2.86, "asymmetry": 0.02, "isotope": "2H", "quadrupole_coupling_size_MHz": 0.198, "highest_NQR_line_MHz": 0.149}, "H9": {"Vzz_1e21_V_per_m2": 2.81, "asymmetry": 0.03, "isotope": "2H", "quadrupole_coupling_size_MHz": 0.194, "highest_NQR_line_MHz": 0.147}, "S": {"Vzz_1e21_V_per_m2": -20.7, "asymmetry": 0.4, "isotope": "33S", "quadrupole_coupling_size_MHz": 34.7, "highest_NQR_line_MHz": 17.8}}}, "structure": {"cell": {"a": 8.306, "b": 8.436, "c": 9.187, "alpha": 91.64, "beta": 110.82, "gamma": 115.69}, "sites": [["Cu", "1a", 0, 0, 0], ["Cu", "2i", 0.3158, 0.3146, 0.9367], ["C", "2i", 0.031, 0.63, 0.7549], ["C", "2i", 0.0677, 0.9137, 0.3132], ["C", "2i", 0.2089, 0.959, 0.4841], ["C", "2i", 0.2834, 0.6496, 0.2322], ["O", "2i", 0.1012, 0.2195, 0.7275], ["O", "2i", 0.1118, 0.3312, 0.0418], ["O", "2i", 0.1286, 0.0127, 0.2241], ["N", "2i", 0.2527, 0.0723, 0.9806], ["N", "2i", 0.3362, 0.589, 0.6087], ["N", "2i", 0.3864, 0.5709, 0.7373], ["N", "2i", 0.3786, 0.0493, 0.0796], ["N", "2i", 0.4347, 0.5495, 0.8726], ["N", "2i", 0.4966, 0.0241, 0.1696], ["H", "2i", 0.0123, 0.4359, 0.3665], ["H", "2i", 0.1106, 0.5764, 0.8425], ["H", "2i", 0.117, 0.7756, 0.7733], ["H", "2i", 0.1852, 0.8382, 0.5318], ["H", "2i", 0.1729, 0.6756, 0.1451], ["H", "2i", 0.1867, 0.0476, 0.5553], ["H", "2i", 0.3243, 0.7129, 0.3538], ["H", "2i", 0.3586, 1.0309, 0.4942], ["H", "2i", 0.4132, 0.6954, 0.207], ["S", "2i", 0.1862, 0.4121, 0.2189]], "relaxed_in": "r²SCAN+rVV10", "starting_structure": "a measured one from the Crystallography Open Database"}, "ground_state": {"method": "r²SCAN+rVV10", "program": "dft", "energy_above_hull_meV_per_atom": 371, "magnetic_order": "ferromagnetic", "kind_of_order_is_decided_in_this_method": false}, "notes_on_the_results": {"notes": ["By Löwdin's projections, Cu1's d orbitals hold 9.32 electrons, and dxy + dx²−y² − (dxz + dyz)/2 − dz² is −0.57, with z along the axis of Vzz; Cu2's d orbitals hold 9.33 electrons, and dxy + dx²−y² − (dxz + dyz)/2 − dz² is −0.54, with z along the axis of Vzz. These counts move charge from anions to cations, so they compare only between sites with like neighbours, and to about 0.03 electron. A positive imbalance makes Vzz more positive, but uneven p orbitals, which aren't counted, often outweigh it.", "Where the asymmetry is near 1, Vzz's sign and axis say little.", "The remaining notes are on the crystal's structure and ground state.", "Its volume ends 7% smaller than in the measured structure from which it began. The calculation leaves out thermal and zero-point expansion.", "The magnetic order is undecided, since the lowest states are too close to rank with confidence."]}, "run_times": {"this_property": ["r²SCAN+rVV10 single point with electric field gradients (49 atoms, 80 k-points, spin-polarised): 80 s on 16 vCPUs (AMD EPYC).", "r²SCAN+rVV10 single point (49 atoms, 80 k-points, spin-polarised): 1.9 min on 16 vCPUs (AMD EPYC).", "Together these used 52 vCPU-minutes."]}}